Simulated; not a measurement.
{"formula": "CsAsS2", "space_group": "C2/c", "property": "effective masses", "method": {"name": "r²SCAN+rVV10 without spin–orbit coupling or phonons, as the bare bands' conductivity masses, averaged over each edge's carriers at 300 K", "program": "The DFT code and BoltzTraP2 26.3.1", "known_error": "We have no test on bands as narrow as its holes', whose masses depend strongly on the functional, and whose real carriers often hop as small polarons, while in our tests the electrons' masses of 12 semiconductors were 8% off HSE06's."}, "notes": ["A carrier's mass is the harmonic mean over directions.", "The distance to the next band is the least at one k-point, among the states within 0.1 eV of the edge.", "Coordinates of k are in the reciprocal axes of the conventional cell.", "The remaining notes are on the crystal's structure and ground state.", "The gap in r²SCAN+rVV10 is typically 20 to 30% too narrow, by our tests."], "caution": "Some of these results are doubtful; see the notes after them.", "structure": {"cell": {"a": 8.414, "b": 10.986, "c": 6.464, "beta": 115.41}, "sites": [["Cs", "4e", 0, 0.1662, 0.25], ["As", "4e", 0, 0.5607, 0.25], ["S", "8f", 0.1928, 0.4399, 0.1944]], "relaxed_in": "r²SCAN+rVV10", "starting_structure": "a calculated one, made by putting other elements into a structure from the Materials Project or the Crystallography Open Database and relaxing it with the learned potential PET-OMat"}, "values": {"electron_mass_mₑ": 0.89, "electron_masses_by_direction_mₑ": {"along b": 0.6, "at 3° from a": 0.64, "at 3° from the normal to the ab plane": 6.7}, "electron_density_of_states_mass_mₑ": 1.8, "effective_density_of_conduction_states_at_300_K_per_cm3": 6.3e+19, "conduction_bottom_at": "near k = (0.04, 1, −0.19)", "distance_to_the_next_conduction_band_eV": 0.13, "hole_mass_mₑ": 4.3, "hole_masses_by_direction_mₑ": {"at 2° from c": 1.8, "at 2° from the normal to the bc plane": 11, "along b": 29}, "hole_density_of_states_mass_mₑ": 10, "effective_density_of_valence_states_at_300_K_per_cm3": 8.3e+20, "valence_top_at": "near k = (0.19, 0.01, −0.2)", "distance_to_the_next_valence_band_eV": 0.14}, "ground_state": {"method": "r²SCAN+rVV10", "program": "dft", "energy_above_hull_meV_per_atom": 65, "magnetic_order": "none"}, "notes_on_the_results": {"notes": ["HSE06 puts the conduction bottom at zone-boundary point k = (0, 1, 0), so the electrons' masses may differ from these.", "The remaining notes are on the crystal's structure and ground state.", "The crystal lies 65 meV per atom above another structure of this formula, one built by analogy with a form of CsAsSe₂, in space group P2_1/c."]}, "run_times": {"this_property": ["r²SCAN+rVV10 single point with band energies, 5 runs (8 atoms, 36 k-points): from 5 s (bands at 72 k-points) to 17 s (bands at 320 k-points) on 16 vCPUs (Intel Xeon), summing to 65 s.", "r²SCAN+rVV10 single point with band energies (8 atoms, 36 k-points, bands at 2 k-points): 7 s on 4 vCPUs (Intel Xeon).", "BoltzTraP2, band interpolation and Boltzmann transport (8 atoms, 4 bands, 575 irreducible k-points): 5 s on 4 vCPUs (Intel Xeon).", "Together these used 18 vCPU-minutes."]}}